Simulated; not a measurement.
{"formula": "K3Sr2TaO6", "space_group": "C2/m", "property": "relaxed structure and formation energy", "method": {"name": "r²SCAN", "program": "dft", "known_error": "On oxides and halides in our tests, it missed measured formation enthalpies by 0.07 eV per atom and volumes by 1% on average. Its competing phases and elements may have used any of our builds. Put on one zero, their energies agreed within 0.13 meV per atom in nine of ten, but about one magnetic run in fifty ended in another state."}, "notes": ["A learned potential took the relaxation's first steps, and DFT finished it. No distortion of lower symmetry was looked for, except any that an order of spins or orbitals brings, so the crystal may be unstable against one.", "The values with spin–orbit coupling rest on a further run, with no atom moved. All the others leave it out.", "The hull is built from a list of measured and predicted phases of these elements, in the same method. Most of those were relaxed by a learned potential and then loosely by DFT, which in a few left the potential's cell as it was.", "In our tests the cohesive energies of 22 transition metals missed by 0.4 eV per atom on average, and a compound carries its elements' errors in proportion.", "A label such as K1 counts that element's sites, in the structure's order.", "The formation energy is relative to bcc K, fcc Sr (ferromagnetic in r²SCAN, unlike the real metal; the moments lower that metal by about 8 meV per Sr atom), bcc Ta and O₂ molecules.", "Our list of phases has no other structure of this formula, so none was compared.", "In a wide-gap oxide of Ti, V, Nb, Ta, Mo or W, the gap in r²SCAN is typically 0 to 15% below the measured edge of absorption, by our tests."], "structure": {"cell": {"a": 6.094, "b": 10.555, "c": 6.437, "beta": 108.54}, "sites": [["K", "2a", 0, 0, 0], ["K", "4g", 0, 0.3364, 0], ["Sr", "4h", 0, 0.1668, 0.5], ["Ta", "2d", 0, 0.5, 0.5], ["O", "4i", 0.2868, 0, 0.6863], ["O", "8j", 0.2004, 0.3623, 0.6882]], "relaxed_in": "r²SCAN", "before_relaxation": {"source": "a calculated one from the Alexandria database", "space_group": "C2/m", "cell": {"a": 6.155, "b": 10.665, "c": 6.518, "beta": 108.53}, "sites": [["K", "2a", 0, 0, 0], ["K", "4g", 0, 0.3378, 0], ["Sr", "4h", 0, 0.1669, 0.5], ["Ta", "2d", 0, 0.5, 0.5], ["O", "4i", 0.2862, 0, 0.6853], ["O", "8j", 0.2003, 0.3622, 0.6876]]}}, "values": {"formation_energy_eV_per_atom": -2.633, "energy_above_hull_meV_per_atom": 0, "cohesive_energy_eV_per_atom": 5.23, "band_gap_eV": 4.2, "gap_is_direct": false, "least_direct_gap_eV": 4.21, "density_g_per_cm3": 4.82, "volume_Å3_per_atom": 16.36, "magnetic_order": "none", "formation_energy_with_spin_orbit_eV_per_atom": -2.632, "band_gap_with_spin_orbit_eV": 4.2, "least_direct_gap_with_spin_orbit_eV": 4.21, "dimensions_of_bonding": 3, "is_polar": false, "nearest_neighbours_Å": {"Ta–O": 2.03, "Sr–O": 2.5, "K–O": 2.66}, "neighbours": {"K1": "6 O (4 at 2.67 and 2 at 3.06 Å)", "K2": "6 O (2 at 2.66, 2 at 2.67 and 2 at 3.07 Å)", "Sr": "6 O (4 at 2.50 and 2 at 2.51 Å)", "Ta": "6 O at 2.03 Å [TaO₆ octahedron]", "O1": "1 Ta at 2.03 Å, 2 Sr at 2.50 Å and 3 K (2 at 2.66 and 1 at 3.06 Å)", "O2": "1 Ta at 2.03 Å, 2 Sr at 2.50 and 2.51 Å and 3 K (2 at 2.67 and 1 at 3.07 Å)"}, "shortest_distances_of_other_pairs_Å": {"K–K": 3.45, "Sr–Ta": 3.52, "Sr–Sr": 3.52, "K–Ta": 3.65, "K–Sr": 3.66}, "lowest_mixture_of_other_formulas": [{"formula": "K3TaO4", "space_group": "P-1", "share_of_atoms": 0.667, "formation_energy_eV_per_atom": -2.459, "structure_is_by_analogy": true}, {"formula": "SrO", "space_group": "Fm-3m", "share_of_atoms": 0.333, "formation_energy_eV_per_atom": -2.976, "structure_is_from": "the Materials Project"}], "energy_above_that_mixture_meV_per_atom": -2}, "notes_on_the_results": {"notes": ["Through its 6 O, Sr shares edges with 3 Sr and 3 Ta. Through its 6 O, Ta shares edges with 6 Sr. That count leaves out K.", "The relaxed crystal is itself among the listed phases, one from Alexandria.", "No moments survive from a start with parallel spins.", "The band gap is indirect, from a point near k = (0.08, 0, 0.25) to Γ. At their nearest, the two edges' k-points lie 0.30 Å⁻¹ apart. The least direct gap lies at Γ. Here k is in the reciprocal axes of the conventional cell."]}, "run_times": {"relaxation_and_ground_state": ["The learned potential PET-MAD, first guess at the structure, which DFT may not use (12 atoms): 12 s on 4 vCPUs (AMD EPYC).", "r²SCAN single point, 3 runs (12 atoms): from 8 s (32 k-points) to 31 s (192 k-points) on 4 vCPUs (Intel Xeon), summing to 57 s.", "r²SCAN relaxation (12 atoms, 60 k-points, 5 steps): 11 s on 16 vCPUs (Intel Xeon).", "r²SCAN single point with band energies (12 atoms, 60 k-points, bands at 84 k-points): 16 s on 16 vCPUs (Intel Xeon).", "r²SCAN single point with band energies (12 atoms, 60 k-points, bands at 42 k-points): 15 s on 4 vCPUs (Intel Xeon).", "r²SCAN+SOC single point with band energies (12 atoms, 32 k-points, bands at 10 k-points): 12 s on 16 vCPUs (Intel Xeon).", "Together these used 16 vCPU-minutes."]}}